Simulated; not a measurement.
{"material": "V on GaN(10-10)", "family": "contacts to nitride semiconductors", "design": {"semiconductor": "GaN", "face": "(10-10)", "contact": "V"}, "name": "V on GaN(10-10)", "semiconductor": "GaN", "semiconductor_face": "(10-10)", "contact": "V", "contact_structure": "bcc", "contact_space_group": "Im-3m", "spin": "none, so any magnetic order is left out", "terminating_element": null, "segregated_element": null, "method": "Periodic cells of alternating semiconductor and contact, each with two interfaces and its own orientation of the contact, which takes the strain. The learned potential PET-MAD chose each cell's endings and arrangement. Our DFT code then relaxed all but the semiconductor's middle in r²SCAN (PAW, 480 eV). A barrier joins r²SCAN's Fermi level to the bulk's HSE06 band edges through the electrostatic potential in that middle, with spin–orbit coupling in the valence edge. It and the interface energy are means of the cell's two interfaces. The interface energy is against the bulk semiconductor and the strained contact, whose strain energy is the learned potential's, at the chemical potentials given, which are in the middle of any range that is left free, and against the pure element for any added atoms. That with no reservoir has each cell at the potentials that favour it least, of those that the two crystals allow. A relaxation has settled once its forces are under 0.12 eV/Å and the next step promises under 0.03 eV, or once they are under 0.35 eV/Å and two steps have gained under 0.03 eV.", "check_against_measurements": {"summary": "This method failed its comparison with measurements on such contacts. Against published electron barriers of 13 contacts on GaN and AlN, it was 1.16 eV off (root mean square), though studies of n-type and p-type layers differ by more than that among themselves. Within one study, the difference between two contacts was 1.00 eV off, which is worse than the 0.42 eV of predicting none. AlGaN₂, BN, most compounds and interface energies are unchecked. That comparison came before the search was made to favour stoichiometric faces, and a rerun of most of its cases was still worse than predicting none. The calculated gaps of GaN and AlN are 3.15 and 5.61 eV, against a measured 3.43 (Liu et al., MRS Proceedings) and 6.02 (Physical Review B 82, 075208, 2010). So these values are this method's, and aren't known to be a real contact's.", "properties": {}}, "notes": ["every interface is clean and at 0 K; the search lets the outer 3 to 4 Å of each crystal mix, which for a reactive metal can take up most or all of the contact, as that may be only 11 Å thick", "the search is short and can miss the lowest arrangement, and the barriers have no image lowering or band bending", "the k-mesh is shifted to leave out the zone's centre, so states at a band's very edge aren't sampled; a negative barrier means that the Fermi level lies in the band, and its size is rough", "VASP supplied the band edges' small steps from the k-mesh to the true extrema, and the spin–orbit shift", "in choosing the cells, any more or less N than a stoichiometric face has was priced at whichever end of the semiconductor's range of chemical potentials favours it least"], "caution": "Some of these results are doubtful; see the notes after them.", "electron_barrier_eV": 0.88, "hole_barrier_eV": 2.28, "hse06_band_gap_eV": 3.15, "interface_energy_J_per_m2": -0.01, "interface_energy_with_no_reservoir_J_per_m2": 0.32, "values_are": "means over the cells", "cells_without_a_result": 0, "barrier_standard_error_eV": 0.16, "barrier_standard_error_is": "from the 0.27 eV by which such a contact's cells usually scatter", "chemical_potentials_against_the_elements_eV": {"Ga": -0.65, "N": -0.65, "V": 0.0}, "cells": [{"contact_face": "(110)", "contact_strains_percent": [4.1, -5.1], "area_angstrom2": 49.7, "formula": "Ga40N47V55", "electron_barrier_eV": 0.82, "hole_barrier_eV": 2.33, "interface_energy_J_per_m2": -0.68, "rough_electron_barriers_at_the_semiconductors_upper_and_lower_faces_from_the_field_in_its_middle_eV": [1.19, 0.45], "k_mesh": [6, 4, 1], "largest_force_eV_per_angstrom": 0.081, "relaxation_settled": true, "thickest_mixed_layer_angstrom": 2.1, "contact_atoms": 55, "contact_atoms_over_3.6_angstrom_from_the_semiconductors": 21, "structure_from_the_learned_potential": {"lattice_angstrom": [[0.0, 5.194, 0.0], [-9.565, 0.0, 0.0], [-4.014, -1.534, 34.289]], "species": ["V", "V", "V", "V", "V", "V", "V", "V", "N", "N", "N", "V", "V", "V", "V", "V", "V", "V", "N", "N", "N", "Ga", "Ga", "Ga", "Ga", "Ga", "Ga", "N", "N", "N", "N", "N", "N", "Ga", "Ga", "Ga", "Ga", "N", "Ga", "N", "Ga", "N", "Ga", "N", "Ga", "N", "Ga", "N", "Ga", "N", "Ga", "N", "Ga", "N", "Ga", "N", "Ga", "N", "Ga", "N", "Ga", "N", "Ga", "N", "Ga", "N", "Ga", "N", "Ga", "N", "Ga", "N", "Ga", "N", "Ga", "N", "Ga", "N", "Ga", "N", "Ga", "N", "Ga", "N", "Ga", "Ga", "N", "Ga", "N", "N", "N", "Ga", "Ga", "N", "N", "Ga", "Ga", "N", "N", "V", "V", "N", "N", "V", "V", "V", "V", "V", "V", "N", "V", "V", "V", "V", "V", "V", "V", "V", "V", "V", "V", "V", "V", "V", "V", "V", "V", "V", "V", "V", "V", "V", "V", "V", "V", "V", "V", "V", "V", "V", "V", "V"], "cartesian_positions_angstrom": [[-7.847, 4.183, -13.273], [-5.725, 2.125, -13.251], [-3.165, 2.628, -13.107], [-5.513, 4.751, -13.025], [-0.618, 3.34, -12.984], [-3.181, 5.214, -12.916], [-0.809, 0.726, -12.892], [-8.055, 1.526, -12.92], [-4.464, 1.324, -12.015], [-1.734, 2.163, -11.866], [-8.443, 3.076, -11.751], [-4.647, 3.172, -11.13], [-9.306, 4.669, -10.87], [-2.144, 3.856, -10.848], [-6.913, 4.137, -10.854], [-7.969, 1.556, -10.393], [-4.636, 0.423, -10.357], [-1.627, 1.113, -10.283], [-6.454, 0.5, -9.468], [-9.524, 0.886, -9.322], [-3.028, 0.296, -9.306], [-0.279, 2.949, -9.101], [-6.027, 2.558, -9.101], [-3.361, 2.614, -9.022], [-6.394, 5.163, -7.477], [-9.554, 0.098, -7.413], [-3.167, 5.144, -7.345], [-6.346, 3.21, -7.317], [-0.025, 3.327, -7.265], [-3.209, 3.208, -7.218], [-4.799, 0.61, -6.506], [-7.946, 0.654, -6.509], [-1.586, 0.657, -6.463], [-7.968, 2.609, -6.452], [-1.593, 2.603, -6.372], [-4.798, 2.558, -6.352], [-4.789, -0.005, -4.601], [-4.786, 3.239, -4.571], [-1.588, 0.004, -4.587], [-1.596, 3.249, -4.573], [-7.968, 0.004, -4.614], [-7.969, 3.239, -4.62], [-6.377, 2.599, -3.682], [-6.377, 0.642, -3.682], [-3.188, 2.599, -3.682], [-3.188, 0.642, -3.682], [0.0, 2.599, -3.682], [0.0, 0.642, -3.682], [-3.188, 0.002, -1.841], [-3.188, 3.239, -1.841], [0.0, 0.002, -1.841], [0.0, 3.239, -1.841], [-6.377, 0.002, -1.841], [-6.377, 3.239, -1.841], [-4.783, 2.599, -0.92], [-4.783, 0.642, -0.92], [-1.594, 2.599, -0.92], [-1.594, 0.642, -0.92], [-7.971, 2.599, -0.92], [-7.971, 0.642, -0.92], [-1.594, 0.002, 0.92], [-1.594, 3.239, 0.92], [-7.971, 0.002, 0.92], [-7.971, 3.239, 0.92], [-4.783, 0.002, 0.92], [-4.783, 3.239, 0.92], [-3.188, 2.599, 1.841], [-3.188, 0.642, 1.841], [0.0, 2.599, 1.841], [0.0, 0.642, 1.841], [-6.377, 2.599, 1.841], [-6.377, 0.642, 1.841], [0.0, 0.002, 3.682], [0.0, 3.239, 3.682], [-6.377, 0.002, 3.682], [-6.377, 3.239, 3.682], [-3.188, 0.002, 3.682], [-3.188, 3.239, 3.682], [-1.598, 2.591, 4.562], [-1.611, 0.644, 4.585], [-7.966, 2.592, 4.587], [-7.952, 0.645, 4.559], [-4.786, 2.613, 4.64], [-4.784, 0.644, 4.648], [-7.916, 5.165, 6.348], [-1.655, 5.204, 6.424], [-1.61, 3.259, 6.383], [-4.77, 5.229, 6.497], [-7.969, 3.228, 6.457], [-4.809, 3.268, 6.527], [0.025, 0.653, 7.068], [-0.045, 2.591, 7.261], [-3.162, 2.674, 7.383], [-6.41, 0.614, 7.413], [-3.182, 0.726, 7.443], [-6.424, 2.665, 7.536], [-9.264, 0.324, 8.873], [-2.602, 3.764, 8.98], [-0.245, 2.397, 9.232], [-6.216, 0.441, 9.305], [-3.407, 0.291, 9.419], [-4.884, 1.777, 9.457], [-4.872, 4.444, 10.23], [-6.114, 3.007, 10.249], [-1.142, 3.874, 10.255], [-3.608, 2.896, 10.292], [-8.383, 2.212, 10.473], [-8.153, 4.764, 10.855], [-1.321, 1.329, 10.565], [-3.173, 1.254, 11.34], [-4.815, 4.458, 12.258], [-2.434, 5.071, 12.521], [-4.708, 1.86, 12.543], [-7.123, 1.181, 12.554], [-9.573, 0.513, 12.634], [-9.54, 3.092, 12.603], [-7.125, 3.706, 12.706], [-2.326, 2.549, 12.64], [-1.216, 1.482, 14.73], [-1.204, 4.079, 14.744], [-3.601, 3.466, 14.677], [-5.966, 2.821, 14.689], [-8.365, 2.151, 14.774], [-3.597, 0.85, 14.692], [-5.961, 5.435, 14.689], [-8.354, 4.769, 14.771], [-2.404, 2.492, 16.899], [-2.442, 5.077, 16.885], [-4.797, 4.425, 16.914], [-7.158, 3.788, 16.912], [-9.551, 3.145, 16.902], [-4.783, 1.82, 16.897], [-7.163, 1.19, 16.921], [-9.579, 0.537, 16.889], [-3.64, 3.462, 19.068], [-3.599, 0.85, 19.102], [-5.979, 5.38, 19.124], [-8.353, 4.752, 19.013], [-1.206, 4.162, 19.042], [-5.974, 2.769, 19.132], [-8.363, 2.174, 19.073], [-1.214, 1.554, 18.986]]}, "structure_relaxed_in_r2scan": {"lattice_angstrom": [[0.0, 5.194, 0.0], [-9.565, 0.0, 0.0], [-3.955, -1.751, 34.196]], "species": ["V", "V", "V", "V", "V", "V", "V", "V", "N", "N", "N", "V", "V", "V", "V", "V", "V", "V", "N", "N", "N", "Ga", "Ga", "Ga", "Ga", "Ga", "Ga", "N", "N", "N", "N", "N", "N", "Ga", "Ga", "Ga", "Ga", "N", "Ga", "N", "Ga", "N", "Ga", "N", "Ga", "N", "Ga", "N", "Ga", "N", "Ga", "N", "Ga", "N", "Ga", "N", "Ga", "N", "Ga", "N", "Ga", "N", "Ga", "N", "Ga", "N", "Ga", "N", "Ga", "N", "Ga", "N", "Ga", "N", "Ga", "N", "Ga", "N", "Ga", "N", "Ga", "N", "Ga", "N", "Ga", "Ga", "N", "Ga", "N", "N", "N", "Ga", "Ga", "N", "N", "Ga", "Ga", "N", "N", "V", "V", "N", "N", "V", "V", "V", "V", "V", "V", "N", "V", "V", "V", "V", "V", "V", "V", "V", "V", "V", "V", "V", "V", "V", "V", "V", "V", "V", "V", "V", "V", "V", "V", "V", "V", "V", "V", "V", "V", "V", "V", "V"], "cartesian_positions_angstrom": [[-7.875, 4.515, -13.136], [-5.807, 2.279, -13.204], [-3.247, 2.743, -13.083], [-5.525, 4.898, -12.954], [-0.734, 3.552, -12.97], [-3.194, 5.309, -12.882], [-0.866, 0.909, -12.877], [-8.152, 1.861, -13.035], [-4.529, 1.354, -11.988], [-1.789, 2.335, -11.837], [-8.601, 3.246, -11.754], [-4.74, 3.16, -11.101], [-9.428, 4.808, -10.863], [-2.269, 3.962, -10.757], [-6.996, 4.061, -10.762], [-7.871, 1.448, -10.606], [-4.697, 0.424, -10.34], [-1.68, 1.259, -10.279], [-6.45, 0.421, -9.433], [-9.542, 0.962, -9.329], [-3.052, 0.324, -9.297], [-0.024, 2.961, -9.142], [-6.136, 2.493, -9.059], [-3.453, 2.616, -9.014], [-6.397, 5.145, -7.451], [-9.555, 0.124, -7.449], [-3.165, 5.158, -7.357], [-6.352, 3.206, -7.272], [-0.002, 3.354, -7.265], [-3.224, 3.221, -7.216], [-4.796, 0.612, -6.493], [-7.955, 0.669, -6.496], [-1.584, 0.673, -6.468], [-7.977, 2.624, -6.428], [-1.583, 2.625, -6.41], [-4.799, 2.562, -6.339], [-4.788, -0.003, -4.607], [-4.786, 3.243, -4.55], [-1.587, 0.008, -4.608], [-1.595, 3.25, -4.579], [-7.971, 0.007, -4.623], [-7.969, 3.245, -4.591], [-6.377, 2.599, -3.682], [-6.377, 0.642, -3.682], [-3.188, 2.599, -3.682], [-3.188, 0.642, -3.682], [0.0, 2.599, -3.682], [0.0, 0.642, -3.682], [-3.188, 0.002, -1.841], [-3.188, 3.239, -1.841], [0.0, 0.002, -1.841], [0.0, 3.239, -1.841], [-6.377, 0.002, -1.841], [-6.377, 3.239, -1.841], [-4.783, 2.599, -0.92], [-4.783, 0.642, -0.92], [-1.594, 2.599, -0.92], [-1.594, 0.642, -0.92], [-7.971, 2.599, -0.92], [-7.971, 0.642, -0.92], [-1.594, 0.002, 0.92], [-1.594, 3.239, 0.92], [-7.971, 0.002, 0.92], [-7.971, 3.239, 0.92], [-4.783, 0.002, 0.92], [-4.783, 3.239, 0.92], [-3.188, 2.599, 1.841], [-3.188, 0.642, 1.841], [0.0, 2.599, 1.841], [0.0, 0.642, 1.841], [-6.377, 2.599, 1.841], [-6.377, 0.642, 1.841], [0.0, 0.002, 3.682], [0.0, 3.239, 3.682], [-6.377, 0.002, 3.682], [-6.377, 3.239, 3.682], [-3.188, 0.002, 3.682], [-3.188, 3.239, 3.682], [-1.599, 2.59, 4.57], [-1.611, 0.646, 4.571], [-7.965, 2.592, 4.6], [-7.952, 0.647, 4.542], [-4.788, 2.615, 4.654], [-4.783, 0.65, 4.633], [-7.924, 5.166, 6.344], [-1.661, 5.201, 6.425], [-1.604, 3.258, 6.38], [-4.758, 5.228, 6.499], [-7.972, 3.232, 6.45], [-4.805, 3.265, 6.528], [0.016, 0.653, 7.05], [-0.04, 2.581, 7.266], [-3.152, 2.668, 7.388], [-6.409, 0.614, 7.381], [-3.179, 0.728, 7.432], [-6.44, 2.671, 7.56], [-9.258, 0.306, 8.867], [-2.581, 3.805, 8.976], [-0.222, 2.36, 9.237], [-6.194, 0.411, 9.266], [-3.387, 0.264, 9.464], [-4.867, 1.759, 9.476], [-4.863, 4.425, 10.224], [-6.077, 2.979, 10.225], [-1.115, 3.835, 10.269], [-3.56, 2.866, 10.288], [-8.344, 2.196, 10.452], [-8.081, 4.757, 10.84], [-1.294, 1.322, 10.595], [-3.155, 1.232, 11.358], [-4.813, 4.437, 12.217], [-2.409, 5.017, 12.527], [-4.686, 1.831, 12.54], [-7.103, 1.13, 12.543], [-9.537, 0.479, 12.628], [-9.531, 3.072, 12.583], [-7.114, 3.651, 12.685], [-2.298, 2.498, 12.665], [-1.193, 1.452, 14.744], [-1.191, 4.051, 14.725], [-3.562, 3.424, 14.678], [-5.943, 2.79, 14.66], [-8.324, 2.123, 14.766], [-3.593, 0.802, 14.715], [-5.94, 5.412, 14.662], [-8.342, 4.737, 14.763], [-2.394, 2.47, 16.879], [-2.432, 5.054, 16.868], [-4.777, 4.403, 16.862], [-7.139, 3.751, 16.863], [-9.511, 3.116, 16.867], [-4.772, 1.802, 16.878], [-7.157, 1.156, 16.888], [-9.55, 0.522, 16.841], [-3.602, 3.448, 19.027], [-3.61, 0.862, 19.014], [-5.984, 5.358, 19.057], [-8.34, 4.69, 18.95], [-1.172, 4.159, 19.005], [-5.968, 2.754, 19.064], [-8.323, 2.12, 19.02], [-1.194, 1.568, 18.958]]}}, {"contact_face": "(211)", "contact_strains_percent": [0.8, 0.6], "area_angstrom2": 66.2, "formula": "Ga63N65V61", "electron_barrier_eV": 0.9, "hole_barrier_eV": 2.25, "interface_energy_J_per_m2": 0.23, "k_mesh": [6, 2, 1], "largest_force_eV_per_angstrom": 0.099, "relaxation_settled": true, "thickest_mixed_layer_angstrom": 1.7, "contact_atoms": 61, "contact_atoms_over_3.6_angstrom_from_the_semiconductors": 22, "structure_from_the_learned_potential": {"lattice_angstrom": [[0.0, 5.194, 0.0], [-12.754, 0.0, 0.0], [3.753, 0.622, 34.584]], "species": ["V", "V", "V", "V", "V", "V", "V", "V", "V", "V", "V", "V", "N", "N", "N", "V", "V", "V", "N", "N", "V", "Ga", "Ga", "Ga", "Ga", "Ga", "N", "Ga", "Ga", "N", "N", "N", "N", "Ga", "N", "N", "Ga", "N", "Ga", "Ga", "Ga", "N", "Ga", "Ga", "N", "Ga", "N", "N", "N", "N", "N", "N", "Ga", "Ga", "Ga", "Ga", "Ga", "N", "Ga", "N", "Ga", "N", "Ga", "N", "Ga", "N", "Ga", "N", "Ga", "N", "Ga", "N", "Ga", "N", "Ga", "N", "Ga", "N", "Ga", "N", "Ga", "N", "Ga", "N", "Ga", "N", "Ga", "N", "Ga", "N", "Ga", "N", "Ga", "N", "Ga", "N", "Ga", "N", "Ga", "N", "Ga", "N", "Ga", "N", "Ga", "N", "Ga", "N", "Ga", "N", "Ga", "N", "Ga", "N", "Ga", "N", "Ga", "N", "Ga", "N", "Ga", "Ga", "Ga", "N", "Ga", "N", "N", "N", "N", "N", "N", "N", "Ga", "Ga", "Ga", "Ga", "Ga", "Ga", "V", "V", "N", "Ga", "N", "V", "Ga", "N", "N", "V", "V", "V", "V", "V", "V", "V", "V", "V", "V", "V", "V", "V", "V", "V", "V", "V", "V", "V", "V", "V", "V", "V", "V", "V", "V", "V", "V", "V", "V", "V", "V", "V", "V", "V", "V", "V", "V", "V", "V", "V", "V"], "cartesian_positions_angstrom": [[-10.661, 0.34, -15.118], [-10.618, 3.024, -15.004], [-2.046, 0.435, -15.118], [-2.087, 3.041, -15.099], [-6.327, 0.256, -14.976], [-6.335, 2.844, -14.727], [-8.43, 4.439, -13.875], [-8.649, 1.816, -13.805], [-4.084, 1.814, -13.814], [-4.112, 4.407, -13.778], [-0.055, 4.451, -13.802], [-12.683, 1.78, -13.78], [-10.651, 1.683, -13.599], [-2.0, 1.775, -13.64], [-2.061, 4.338, -13.614], [-6.362, 0.57, -12.674], [-10.292, 0.176, -12.602], [-2.519, 0.507, -12.394], [-8.356, 0.402, -12.185], [-4.444, 0.475, -12.136], [-1.76, 3.082, -12.054], [-7.566, 2.977, -11.948], [-11.701, 3.258, -11.901], [-5.073, 2.941, -11.903], [-1.536, 5.183, -10.151], [-8.022, 5.233, -10.153], [-1.568, 3.159, -10.147], [-11.165, 5.219, -10.116], [-4.738, 5.224, -10.104], [-7.968, 3.286, -10.089], [-11.194, 3.21, -10.04], [-4.782, 3.28, -10.041], [-6.382, 0.673, -9.286], [-9.569, 2.603, -9.214], [-3.163, 0.631, -9.193], [-9.558, 0.66, -9.186], [-3.174, 2.577, -9.198], [0.001, 0.597, -9.157], [-6.389, 2.624, -9.159], [-0.01, 2.534, -9.144], [-6.382, 5.199, -7.369], [-9.566, 3.235, -7.372], [-9.562, 5.188, -7.338], [-3.183, 5.177, -7.338], [-3.181, 3.223, -7.371], [-12.754, 5.163, -7.315], [-6.38, 3.246, -7.345], [-0.01, 3.212, -7.339], [-4.788, 0.64, -6.46], [-7.964, 0.646, -6.451], [-11.156, 0.632, -6.437], [-1.598, 0.627, -6.431], [-11.154, 2.588, -6.429], [-4.779, 2.598, -6.433], [-7.979, 2.602, -6.429], [-1.599, 2.582, -6.418], [-4.784, 0.002, -4.596], [-4.781, 3.239, -4.608], [-1.594, -0.004, -4.582], [-1.597, 3.236, -4.598], [-11.158, -0.002, -4.586], [-11.159, 3.237, -4.603], [-7.969, 0.003, -4.593], [-7.973, 3.241, -4.603], [-6.377, 2.599, -3.682], [-6.377, 0.642, -3.682], [-3.188, 2.599, -3.682], [-3.188, 0.642, -3.682], [0.0, 2.599, -3.682], [0.0, 0.642, -3.682], [-9.565, 2.599, -3.682], [-9.565, 0.642, -3.682], [-3.188, 0.002, -1.841], [-3.188, 3.239, -1.841], [0.0, 0.002, -1.841], [0.0, 3.239, -1.841], [-9.565, 0.002, -1.841], [-9.565, 3.239, -1.841], [-6.377, 0.002, -1.841], [-6.377, 3.239, -1.841], [-4.783, 2.599, -0.92], [-4.783, 0.642, -0.92], [-1.594, 2.599, -0.92], [-1.594, 0.642, -0.92], [-11.16, 2.599, -0.92], [-11.16, 0.642, -0.92], [-7.971, 2.599, -0.92], [-7.971, 0.642, -0.92], [-1.594, 0.002, 0.92], [-1.594, 3.239, 0.92], [-11.16, 0.002, 0.92], [-11.16, 3.239, 0.92], [-7.971, 0.002, 0.92], [-7.971, 3.239, 0.92], [-4.783, 0.002, 0.92], [-4.783, 3.239, 0.92], [-3.188, 2.599, 1.841], [-3.188, 0.642, 1.841], [0.0, 2.599, 1.841], [0.0, 0.642, 1.841], [-9.565, 2.599, 1.841], [-9.565, 0.642, 1.841], [-6.377, 2.599, 1.841], [-6.377, 0.642, 1.841], [0.0, 0.002, 3.682], [0.0, 3.239, 3.682], [-9.565, 0.002, 3.682], [-9.565, 3.239, 3.682], [-6.377, 0.002, 3.682], [-6.377, 3.239, 3.682], [-3.188, 0.002, 3.682], [-3.188, 3.239, 3.682], [-1.59, 2.597, 4.566], [-1.599, 0.648, 4.579], [-11.155, 2.61, 4.591], [-11.159, 0.661, 4.558], [-7.978, 2.601, 4.616], [-7.969, 0.64, 4.617], [-4.788, 2.591, 4.602], [-4.778, 0.629, 4.638], [-11.128, 5.229, 6.362], [-1.592, 5.195, 6.384], [-7.999, 5.2, 6.448], [-1.593, 3.255, 6.414], [-4.757, 5.176, 6.474], [-7.994, 3.248, 6.483], [-11.166, 3.289, 6.457], [-4.788, 3.217, 6.487], [-12.739, 0.709, 7.192], [-9.581, 0.723, 7.282], [-3.133, 0.626, 7.37], [-6.38, 0.608, 7.372], [-3.169, 2.592, 7.336], [-0.015, 2.654, 7.338], [-6.401, 2.634, 7.441], [-9.59, 2.677, 7.478], [-12.68, 0.312, 9.028], [-10.061, 0.415, 9.148], [-6.413, 0.219, 9.226], [-2.884, 0.625, 9.324], [-0.07, 2.858, 9.369], [-2.67, 3.349, 9.621], [-4.659, 0.341, 9.701], [-11.062, 3.281, 9.879], [-6.692, 2.922, 9.929], [-7.882, 0.785, 10.186], [-2.625, 1.799, 10.936], [-0.69, 1.778, 10.945], [-8.762, 4.405, 10.975], [-0.578, 4.305, 11.017], [-4.594, 1.71, 11.079], [-9.066, 1.958, 11.027], [-4.719, 4.296, 11.181], [-6.893, 0.904, 12.086], [-11.112, 0.783, 11.929], [-2.622, 3.334, 12.249], [-11.134, 3.433, 12.199], [-6.826, 3.481, 12.37], [-2.59, 0.644, 12.496], [-4.723, 2.575, 13.539], [-0.508, 2.569, 13.44], [-8.966, 2.637, 13.393], [-4.764, 5.187, 13.501], [-0.427, 5.175, 13.399], [-8.998, 5.25, 13.352], [-2.586, 1.716, 14.756], [-11.119, 1.725, 14.571], [-6.873, 1.754, 14.655], [-2.592, 4.297, 14.778], [-11.114, 4.345, 14.586], [-6.865, 4.374, 14.691], [-0.478, 0.852, 15.9], [-9.008, 0.897, 15.825], [-4.706, 0.859, 15.942], [-0.45, 3.449, 15.903], [-8.994, 3.488, 15.828], [-4.748, 3.451, 15.961], [-11.099, 5.192, 17.038], [-6.88, 5.181, 17.071], [-2.586, 5.141, 17.229], [-11.094, 2.593, 17.057], [-6.88, 2.586, 17.122], [-2.589, 2.58, 17.207], [-8.966, 4.355, 18.312], [-4.731, 4.298, 18.36], [-0.488, 4.298, 18.347], [-8.99, 1.763, 18.283], [-4.729, 1.72, 18.385], [-0.455, 1.715, 18.358]]}, "structure_relaxed_in_r2scan": {"lattice_angstrom": [[0.0, 5.194, 0.0], [-12.754, 0.0, 0.0], [3.79, 0.563, 34.42]], "species": ["V", "V", "V", "V", "V", "V", "V", "V", "V", "V", "V", "V", "N", "N", "N", "V", "V", "V", "N", "N", "V", "Ga", "Ga", "Ga", "Ga", "Ga", "N", "Ga", "Ga", "N", "N", "N", "N", "Ga", "N", "N", "Ga", "N", "Ga", "Ga", "Ga", "N", "Ga", "Ga", "N", "Ga", "N", "N", "N", "N", "N", "N", "Ga", "Ga", "Ga", "Ga", "Ga", "N", "Ga", "N", "Ga", "N", "Ga", "N", "Ga", "N", "Ga", "N", "Ga", "N", "Ga", "N", "Ga", "N", "Ga", "N", "Ga", "N", "Ga", "N", "Ga", "N", "Ga", "N", "Ga", "N", "Ga", "N", "Ga", "N", "Ga", "N", "Ga", "N", "Ga", "N", "Ga", "N", "Ga", "N", "Ga", "N", "Ga", "N", "Ga", "N", "Ga", "N", "Ga", "N", "Ga", "N", "Ga", "N", "Ga", "N", "Ga", "N", "Ga", "N", "Ga", "Ga", "Ga", "N", "Ga", "N", "N", "N", "N", "N", "N", "N", "Ga", "Ga", "Ga", "Ga", "Ga", "Ga", "V", "V", "N", "Ga", "N", "V", "Ga", "N", "N", "V", "V", "V", "V", "V", "V", "V", "V", "V", "V", "V", "V", "V", "V", "V", "V", "V", "V", "V", "V", "V", "V", "V", "V", "V", "V", "V", "V", "V", "V", "V", "V", "V", "V", "V", "V", "V", "V", "V", "V", "V", "V"], "cartesian_positions_angstrom": [[-10.702, 0.425, -15.132], [-10.678, 3.115, -14.992], [-2.102, 0.467, -15.059], [-2.145, 3.056, -15.062], [-6.394, 0.274, -14.959], [-6.39, 2.862, -14.672], [-8.501, 4.427, -13.848], [-8.698, 1.836, -13.798], [-4.15, 1.844, -13.831], [-4.186, 4.422, -13.787], [-0.086, 4.467, -13.814], [-12.749, 1.832, -13.775], [-10.716, 1.78, -13.61], [-2.027, 1.785, -13.555], [-2.096, 4.375, -13.571], [-6.446, 0.586, -12.728], [-10.399, 0.284, -12.629], [-2.688, 0.524, -12.335], [-8.431, 0.401, -12.183], [-4.572, 0.48, -12.119], [-1.813, 3.129, -12.095], [-7.586, 2.961, -11.953], [-11.598, 3.289, -11.924], [-4.955, 2.905, -11.836], [-1.517, 5.188, -10.187], [-8.045, 5.252, -10.17], [-1.571, 3.184, -10.148], [-11.144, 5.257, -10.165], [-4.764, 5.239, -10.076], [-7.947, 3.302, -10.086], [-11.182, 3.224, -10.034], [-4.796, 3.299, -9.984], [-6.402, 0.683, -9.251], [-9.569, 2.614, -9.22], [-3.167, 0.654, -9.197], [-9.545, 0.677, -9.158], [-3.155, 2.599, -9.192], [0.009, 0.612, -9.176], [-6.402, 2.633, -9.134], [-0.004, 2.548, -9.178], [-6.387, 5.209, -7.367], [-9.56, 3.246, -7.362], [-9.56, 5.198, -7.347], [-3.174, 5.192, -7.352], [-3.175, 3.239, -7.351], [-12.747, 5.17, -7.352], [-6.383, 3.256, -7.316], [-0.008, 3.221, -7.346], [-4.784, 0.647, -6.456], [-7.963, 0.652, -6.433], [-11.157, 0.638, -6.436], [-1.589, 0.635, -6.434], [-11.156, 2.593, -6.444], [-4.774, 2.604, -6.434], [-7.985, 2.606, -6.424], [-1.588, 2.589, -6.424], [-4.784, 0.005, -4.604], [-4.78, 3.242, -4.598], [-1.593, -0.001, -4.596], [-1.595, 3.239, -4.592], [-11.159, -0.001, -4.598], [-11.158, 3.237, -4.602], [-7.97, 0.003, -4.596], [-7.973, 3.243, -4.59], [-6.377, 2.599, -3.682], [-6.377, 0.642, -3.682], [-3.188, 2.599, -3.682], [-3.188, 0.642, -3.682], [0.0, 2.599, -3.682], [0.0, 0.642, -3.682], [-9.565, 2.599, -3.682], [-9.565, 0.642, -3.682], [-3.188, 0.002, -1.841], [-3.188, 3.239, -1.841], [0.0, 0.002, -1.841], [0.0, 3.239, -1.841], [-9.565, 0.002, -1.841], [-9.565, 3.239, -1.841], [-6.377, 0.002, -1.841], [-6.377, 3.239, -1.841], [-4.783, 2.599, -0.92], [-4.783, 0.642, -0.92], [-1.594, 2.599, -0.92], [-1.594, 0.642, -0.92], [-11.16, 2.599, -0.92], [-11.16, 0.642, -0.92], [-7.971, 2.599, -0.92], [-7.971, 0.642, -0.92], [-1.594, 0.002, 0.92], [-1.594, 3.239, 0.92], [-11.16, 0.002, 0.92], [-11.16, 3.239, 0.92], [-7.971, 0.002, 0.92], [-7.971, 3.239, 0.92], [-4.783, 0.002, 0.92], [-4.783, 3.239, 0.92], [-3.188, 2.599, 1.841], [-3.188, 0.642, 1.841], [0.0, 2.599, 1.841], [0.0, 0.642, 1.841], [-9.565, 2.599, 1.841], [-9.565, 0.642, 1.841], [-6.377, 2.599, 1.841], [-6.377, 0.642, 1.841], [0.0, 0.002, 3.682], [0.0, 3.239, 3.682], [-9.565, 0.002, 3.682], [-9.565, 3.239, 3.682], [-6.377, 0.002, 3.682], [-6.377, 3.239, 3.682], [-3.188, 0.002, 3.682], [-3.188, 3.239, 3.682], [-1.591, 2.595, 4.573], [-1.598, 0.649, 4.568], [-11.153, 2.611, 4.599], [-11.158, 0.667, 4.54], [-7.98, 2.596, 4.624], [-7.969, 0.641, 4.603], [-4.788, 2.586, 4.611], [-4.777, 0.627, 4.629], [-11.128, 5.236, 6.352], [-1.604, 5.195, 6.388], [-8.006, 5.196, 6.45], [-1.593, 3.257, 6.405], [-4.75, 5.166, 6.486], [-7.99, 3.249, 6.473], [-11.165, 3.298, 6.436], [-4.783, 3.209, 6.484], [-12.743, 0.714, 7.172], [-9.586, 0.731, 7.265], [-3.135, 0.618, 7.361], [-6.384, 0.613, 7.339], [-3.16, 2.557, 7.337], [-0.008, 2.654, 7.317], [-6.402, 2.61, 7.413], [-9.581, 2.69, 7.506], [-12.725, 0.317, 9.012], [-10.107, 0.436, 9.135], [-6.433, 0.311, 9.239], [-2.887, 0.609, 9.398], [-0.053, 2.92, 9.352], [-2.726, 3.352, 9.608], [-4.672, 0.468, 9.644], [-11.019, 3.234, 9.8], [-6.676, 2.992, 9.879], [-7.901, 0.784, 10.219], [-2.629, 1.815, 10.911], [-0.634, 1.86, 10.936], [-8.801, 4.42, 10.965], [-0.527, 4.317, 11.015], [-4.633, 1.781, 11.088], [-9.096, 2.025, 10.969], [-4.728, 4.363, 11.13], [-6.909, 0.97, 12.031], [-11.114, 0.824, 11.954], [-2.621, 3.336, 12.248], [-11.138, 3.456, 12.198], [-6.843, 3.533, 12.328], [-2.58, 0.645, 12.455], [-4.735, 2.613, 13.503], [-0.493, 2.568, 13.436], [-9.011, 2.675, 13.342], [-4.75, 5.23, 13.48], [-0.449, 5.169, 13.391], [-9.028, 5.281, 13.327], [-2.603, 1.718, 14.736], [-11.128, 1.735, 14.544], [-6.889, 1.788, 14.593], [-2.595, 4.316, 14.723], [-11.132, 4.348, 14.543], [-6.873, 4.402, 14.631], [-0.476, 0.847, 15.859], [-9.024, 0.915, 15.711], [-4.732, 0.88, 15.876], [-0.491, 3.45, 15.842], [-9.006, 3.51, 15.727], [-4.732, 3.48, 15.893], [-11.116, 5.214, 16.933], [-6.897, 5.218, 16.936], [-2.6, 5.163, 17.122], [-11.104, 2.613, 16.959], [-6.887, 2.631, 17.009], [-2.61, 2.597, 17.15], [-8.982, 4.388, 18.158], [-4.744, 4.295, 18.234], [-0.494, 4.285, 18.232], [-9.007, 1.787, 18.13], [-4.724, 1.722, 18.267], [-0.466, 1.704, 18.24]]}}, {"contact_face": "(110)", "contact_strains_percent": [-0.5, -3.7], "area_angstrom2": 66.2, "formula": "Ga64N65V77", "electron_barrier_eV": 0.91, "hole_barrier_eV": 2.24, "interface_energy_J_per_m2": 0.43, "rough_electron_barriers_at_the_semiconductors_upper_and_lower_faces_from_the_field_in_its_middle_eV": [0.99, 0.83], "k_mesh": [4, 4, 1], "largest_force_eV_per_angstrom": 0.097, "relaxation_settled": true, "thickest_mixed_layer_angstrom": 2.6, "contact_atoms": 77, "contact_atoms_over_3.6_angstrom_from_the_semiconductors": 33, "structure_from_the_learned_potential": {"lattice_angstrom": [[6.377, 0.0, 0.0], [0.0, 10.388, 0.0], [0.551, 3.295, 37.922]], "species": ["V", "V", "V", "V", "V", "V", "V", "V", "V", "V", "V", "N", "N", "V", "V", "N", "V", "V", "V", "V", "V", "V", "V", "V", "N", "N", "V", "Ga", "Ga", "Ga", "Ga", "Ga", "Ga", "N", "N", "Ga", "Ga", "N", "N", "N", "N", "N", "Ga", "Ga", "Ga", "Ga", "N", "Ga", "Ga", "N", "N", "Ga", "N", "N", "Ga", "N", "N", "N", "N", "Ga", "Ga", "Ga", "Ga", "Ga", "N", "Ga", "N", "Ga", "N", "Ga", "N", "Ga", "N", "Ga", "N", "Ga", "N", "Ga", "N", "Ga", "N", "Ga", "N", "Ga", "N", "Ga", "N", "Ga", "N", "Ga", "N", "Ga", "N", "Ga", "N", "Ga", "N", "Ga", "N", "Ga", "N", "Ga", "N", "Ga", "N", "Ga", "N", "Ga", "N", "Ga", "N", "Ga", "N", "Ga", "N", "Ga", "N", "Ga", "N", "Ga", "N", "Ga", "N", "Ga", "N", "Ga", "N", "Ga", "N", "Ga", "Ga", "Ga", "N", "N", "N", "N", "N", "Ga", "N", "Ga", "N", "Ga", "Ga", "Ga", "Ga", "Ga", "Ga", "V", "N", "V", "V", "V", "N", "V", "V", "V", "V", "V", "V", "V", "N", "N", "V", "V", "V", "V", "V", "V", "V", "V", "V", "V", "V", "V", "V", "V", "V", "V", "V", "V", "V", "V", "V", "V", "V", "V", "V", "V", "V", "V", "V", "V", "V", "V", "V", "V", "V", "V", "V", "V", "V", "V", "V", "V", "V", "V"], "cartesian_positions_angstrom": [[3.818, 5.695, -16.112], [3.601, 2.848, -16.086], [4.74, 8.465, -16.026], [0.731, 9.417, -15.987], [2.33, 7.549, -15.99], [3.094, 10.368, -15.984], [1.431, 1.853, -15.965], [5.747, 3.864, -15.894], [5.474, 0.965, -15.889], [-0.023, 6.515, -15.853], [1.704, 4.58, -15.723], [5.142, 5.327, -14.763], [2.213, 3.087, -14.465], [3.621, 1.67, -14.017], [2.787, 8.948, -13.935], [5.544, 1.089, -13.919], [0.342, 7.996, -13.904], [0.219, 2.679, -13.899], [5.049, 9.677, -13.826], [4.44, 6.898, -13.795], [1.021, 0.327, -13.701], [2.061, 6.339, -13.686], [3.64, 4.384, -13.658], [6.332, 5.071, -13.226], [1.832, 4.953, -12.359], [4.778, 5.513, -12.218], [1.829, 3.026, -12.186], [3.093, 0.336, -12.068], [4.818, 2.804, -11.938], [1.55, 8.395, -11.825], [4.767, 8.273, -11.803], [4.781, 5.221, -10.264], [1.645, 5.122, -10.269], [1.606, 3.154, -10.204], [4.788, 3.261, -10.081], [4.71, 10.417, -10.052], [1.604, 0.076, -9.992], [4.779, 8.433, -9.94], [1.579, 8.492, -9.949], [0.042, 5.805, -9.354], [3.184, 5.819, -9.312], [6.335, 0.655, -9.203], [0.013, 2.604, -9.221], [3.191, 2.602, -9.182], [0.009, 7.749, -9.133], [3.167, 7.765, -9.127], [3.181, 0.67, -9.036], [0.013, 5.176, -7.419], [3.19, 5.188, -7.398], [0.011, 3.23, -7.39], [3.185, 3.248, -7.366], [6.364, 10.376, -7.323], [6.375, 8.415, -7.325], [3.184, 8.41, -7.31], [3.186, 10.369, -7.25], [4.794, 5.821, -6.496], [1.593, 5.824, -6.484], [1.573, 0.641, -6.417], [4.791, 0.644, -6.41], [4.788, 2.603, -6.442], [1.594, 2.599, -6.434], [4.785, 7.775, -6.411], [1.588, 7.777, -6.404], [4.787, -0.002, -4.573], [4.783, 8.429, -4.594], [4.785, 5.194, -4.609], [4.784, 3.242, -4.612], [1.589, -0.001, -4.575], [1.593, 8.432, -4.59], [1.594, 5.194, -4.606], [1.593, 3.241, -4.607], [3.188, 7.792, -3.682], [3.188, 5.836, -3.682], [3.188, 2.599, -3.682], [3.188, 0.642, -3.682], [6.377, 7.792, -3.682], [6.377, 5.836, -3.682], [6.377, 2.599, -3.682], [6.377, 0.642, -3.682], [6.377, 0.002, -1.841], [6.377, 8.433, -1.841], [6.377, 5.196, -1.841], [6.377, 3.239, -1.841], [3.188, 0.002, -1.841], [3.188, 8.433, -1.841], [3.188, 5.196, -1.841], [3.188, 3.239, -1.841], [4.783, 7.792, -0.92], [4.783, 5.836, -0.92], [4.783, 2.599, -0.92], [4.783, 0.642, -0.92], [1.594, 7.792, -0.92], [1.594, 5.836, -0.92], [1.594, 2.599, -0.92], [1.594, 0.642, -0.92], [1.594, 0.002, 0.92], [1.594, 8.433, 0.92], [1.594, 5.196, 0.92], [1.594, 3.239, 0.92], [4.783, 0.002, 0.92], [4.783, 8.433, 0.92], [4.783, 5.196, 0.92], [4.783, 3.239, 0.92], [6.377, 7.792, 1.841], [6.377, 5.836, 1.841], [6.377, 2.599, 1.841], [6.377, 0.642, 1.841], [3.188, 7.792, 1.841], [3.188, 5.836, 1.841], [3.188, 2.599, 1.841], [3.188, 0.642, 1.841], [3.188, 0.002, 3.682], [3.188, 8.433, 3.682], [3.188, 5.196, 3.682], [3.188, 3.239, 3.682], [6.377, 0.002, 3.682], [6.377, 8.433, 3.682], [6.377, 5.196, 3.682], [6.377, 3.239, 3.682], [1.589, 7.802, 4.63], [1.59, 5.855, 4.606], [1.59, 2.586, 4.533], [1.596, 0.634, 4.575], [4.778, 7.792, 4.641], [4.795, 5.836, 4.628], [4.788, 2.603, 4.585], [4.784, 0.643, 4.579], [4.791, 10.343, 6.376], [1.576, 3.287, 6.311], [1.598, 10.357, 6.382], [1.596, 5.23, 6.424], [4.828, 5.241, 6.47], [4.791, 3.28, 6.46], [1.556, 8.417, 6.532], [4.742, 8.403, 6.562], [3.207, 0.661, 7.192], [6.379, 0.709, 7.195], [3.148, 2.631, 7.221], [3.204, 5.853, 7.324], [0.029, 2.666, 7.338], [0.037, 5.818, 7.498], [3.114, 7.804, 7.538], [6.343, 7.873, 7.635], [0.068, 0.111, 8.967], [3.32, 0.613, 9.079], [3.243, 5.188, 9.1], [1.716, 2.837, 9.34], [0.352, 5.268, 9.334], [2.797, 7.969, 9.601], [0.48, 8.533, 10.521], [4.532, 7.619, 10.603], [6.086, 2.964, 10.916], [0.024, 6.57, 10.842], [2.028, 6.617, 10.913], [2.767, 9.414, 10.948], [4.92, 5.279, 11.013], [5.088, 10.398, 11.058], [1.149, 0.94, 11.106], [3.522, 1.889, 11.197], [2.447, 4.155, 11.296], [4.358, 3.547, 11.84], [0.738, 3.991, 12.156], [6.318, 6.994, 12.828], [4.742, 8.877, 13.022], [2.362, 7.976, 13.034], [3.918, 6.11, 13.141], [0.7, 9.834, 13.08], [1.231, 2.375, 13.235], [3.062, 0.417, 13.187], [5.408, 1.342, 13.23], [5.626, 4.2, 13.363], [1.617, 5.21, 13.406], [3.417, 3.203, 13.555], [3.738, 4.733, 15.484], [6.064, 5.676, 15.382], [4.375, 7.524, 15.279], [2.038, 6.645, 15.392], [0.317, 8.443, 15.26], [5.021, 10.298, 15.342], [2.662, 9.375, 15.302], [0.925, 0.86, 15.386], [5.522, 2.778, 15.441], [3.243, 1.771, 15.504], [1.424, 3.73, 15.497], [4.078, 6.12, 17.584], [0.012, 7.058, 17.563], [4.652, 8.921, 17.536], [2.325, 7.984, 17.554], [0.614, 9.84, 17.556], [5.284, 1.355, 17.591], [2.935, 0.413, 17.561], [1.203, 2.317, 17.61], [5.827, 4.222, 17.6], [3.517, 3.271, 17.629], [1.749, 5.184, 17.618], [4.338, 7.516, 19.752], [0.267, 8.473, 19.827], [4.948, 10.358, 19.737], [2.575, 9.409, 19.773], [0.896, 0.897, 19.767], [5.596, 2.809, 19.768], [3.253, 1.839, 19.756], [1.525, 3.737, 19.779], [6.158, 5.645, 19.776], [3.832, 4.675, 19.777], [2.033, 6.6, 19.819]]}, "structure_relaxed_in_r2scan": {"lattice_angstrom": [[6.377, 0.0, 0.0], [0.0, 10.388, 0.0], [0.58, 3.293, 37.872]], "species": ["V", "V", "V", "V", "V", "V", "V", "V", "V", "V", "V", "N", "N", "V", "V", "N", "V", "V", "V", "V", "V", "V", "V", "V", "N", "N", "V", "Ga", "Ga", "Ga", "Ga", "Ga", "Ga", "N", "N", "Ga", "Ga", "N", "N", "N", "N", "N", "Ga", "Ga", "Ga", "Ga", "N", "Ga", "Ga", "N", "N", "Ga", "N", "N", "Ga", "N", "N", "N", "N", "Ga", "Ga", "Ga", "Ga", "Ga", "N", "Ga", "N", "Ga", "N", "Ga", "N", "Ga", "N", "Ga", "N", "Ga", "N", "Ga", "N", "Ga", "N", "Ga", "N", "Ga", "N", "Ga", "N", "Ga", "N", "Ga", "N", "Ga", "N", "Ga", "N", "Ga", "N", "Ga", "N", "Ga", "N", "Ga", "N", "Ga", "N", "Ga", "N", "Ga", "N", "Ga", "N", "Ga", "N", "Ga", "N", "Ga", "N", "Ga", "N", "Ga", "N", "Ga", "N", "Ga", "N", "Ga", "N", "Ga", "N", "Ga", "Ga", "Ga", "N", "N", "N", "N", "N", "Ga", "N", "Ga", "N", "Ga", "Ga", "Ga", "Ga", "Ga", "Ga", "V", "N", "V", "V", "V", "N", "V", "V", "V", "V", "V", "V", "V", "N", "N", "V", "V", "V", "V", "V", "V", "V", "V", "V", "V", "V", "V", "V", "V", "V", "V", "V", "V", "V", "V", "V", "V", "V", "V", "V", "V", "V", "V", "V", "V", "V", "V", "V", "V", "V", "V", "V", "V", "V", "V", "V", "V", "V", "V"], "cartesian_positions_angstrom": [[3.739, 5.698, -16.123], [3.516, 2.855, -16.093], [4.703, 8.461, -16.031], [0.688, 9.397, -15.983], [2.291, 7.587, -16.001], [3.056, 10.365, -15.98], [1.368, 1.869, -15.94], [5.663, 3.848, -15.882], [5.452, 0.985, -15.845], [-0.076, 6.532, -15.844], [1.615, 4.609, -15.728], [5.07, 5.349, -14.758], [2.169, 3.121, -14.455], [3.63, 1.709, -14.039], [2.782, 8.952, -13.944], [5.519, 1.1, -13.81], [0.314, 8.031, -13.883], [0.224, 2.673, -13.862], [5.001, 9.698, -13.829], [4.376, 6.903, -13.768], [0.965, 0.328, -13.675], [2.017, 6.337, -13.709], [3.548, 4.397, -13.694], [6.289, 5.055, -13.24], [1.795, 4.934, -12.382], [4.752, 5.587, -12.229], [1.848, 2.965, -12.18], [3.088, 0.38, -12.052], [4.798, 2.849, -11.952], [1.554, 8.363, -11.828], [4.913, 8.331, -11.798], [4.791, 5.248, -10.266], [1.645, 5.121, -10.287], [1.619, 3.173, -10.175], [4.79, 3.29, -10.077], [4.722, 10.433, -10.068], [1.616, 0.101, -10.041], [4.803, 8.442, -9.924], [1.602, 8.501, -9.941], [0.051, 5.82, -9.338], [3.189, 5.834, -9.308], [6.35, 0.671, -9.196], [0.019, 2.62, -9.235], [3.199, 2.613, -9.187], [0.033, 7.766, -9.129], [3.185, 7.781, -9.137], [3.191, 0.682, -9.034], [0.018, 5.183, -7.433], [3.195, 5.197, -7.414], [0.013, 3.238, -7.38], [3.191, 3.257, -7.353], [6.373, 10.388, -7.346], [6.386, 8.428, -7.309], [3.194, 8.419, -7.301], [3.191, 10.377, -7.267], [4.8, 5.828, -6.491], [1.599, 5.83, -6.478], [1.578, 0.646, -6.411], [4.799, 0.648, -6.406], [4.792, 2.606, -6.449], [1.598, 2.603, -6.442], [4.792, 7.783, -6.417], [1.598, 7.784, -6.409], [4.788, 0.0, -4.583], [4.784, 8.43, -4.586], [4.785, 5.195, -4.62], [4.784, 3.242, -4.606], [1.588, 0.001, -4.584], [1.594, 8.433, -4.582], [1.594, 5.194, -4.616], [1.594, 3.241, -4.601], [3.188, 7.792, -3.682], [3.188, 5.836, -3.682], [3.188, 2.599, -3.682], [3.188, 0.642, -3.682], [6.377, 7.792, -3.682], [6.377, 5.836, -3.682], [6.377, 2.599, -3.682], [6.377, 0.642, -3.682], [6.377, 0.002, -1.841], [6.377, 8.433, -1.841], [6.377, 5.196, -1.841], [6.377, 3.239, -1.841], [3.188, 0.002, -1.841], [3.188, 8.433, -1.841], [3.188, 5.196, -1.841], [3.188, 3.239, -1.841], [4.783, 7.792, -0.92], [4.783, 5.836, -0.92], [4.783, 2.599, -0.92], [4.783, 0.642, -0.92], [1.594, 7.792, -0.92], [1.594, 5.836, -0.92], [1.594, 2.599, -0.92], [1.594, 0.642, -0.92], [1.594, 0.002, 0.92], [1.594, 8.433, 0.92], [1.594, 5.196, 0.92], [1.594, 3.239, 0.92], [4.783, 0.002, 0.92], [4.783, 8.433, 0.92], [4.783, 5.196, 0.92], [4.783, 3.239, 0.92], [6.377, 7.792, 1.841], [6.377, 5.836, 1.841], [6.377, 2.599, 1.841], [6.377, 0.642, 1.841], [3.188, 7.792, 1.841], [3.188, 5.836, 1.841], [3.188, 2.599, 1.841], [3.188, 0.642, 1.841], [3.188, 0.002, 3.682], [3.188, 8.433, 3.682], [3.188, 5.196, 3.682], [3.188, 3.239, 3.682], [6.377, 0.002, 3.682], [6.377, 8.433, 3.682], [6.377, 5.196, 3.682], [6.377, 3.239, 3.682], [1.589, 7.798, 4.646], [1.592, 5.852, 4.605], [1.588, 2.582, 4.543], [1.597, 0.63, 4.561], [4.779, 7.786, 4.654], [4.796, 5.832, 4.621], [4.791, 2.602, 4.604], [4.783, 0.645, 4.556], [4.789, 10.335, 6.358], [1.582, 3.285, 6.305], [1.599, 10.348, 6.383], [1.611, 5.224, 6.448], [4.843, 5.237, 6.484], [4.804, 3.277, 6.457], [1.565, 8.405, 6.538], [4.753, 8.393, 6.555], [3.211, 0.652, 7.168], [6.374, 0.708, 7.15], [3.158, 2.623, 7.227], [3.224, 5.839, 7.345], [0.044, 2.666, 7.367], [0.054, 5.795, 7.513], [3.129, 7.786, 7.549], [6.349, 7.845, 7.666], [-0.044, 0.142, 8.935], [3.341, 0.614, 9.069], [3.359, 5.224, 9.158], [1.796, 2.862, 9.299], [0.322, 5.231, 9.394], [2.84, 7.922, 9.608], [0.449, 8.593, 10.54], [4.535, 7.618, 10.647], [6.12, 2.954, 10.853], [-0.003, 6.651, 10.846], [1.992, 6.648, 10.967], [2.748, 9.417, 10.955], [4.979, 5.218, 11.145], [5.064, 10.39, 11.025], [1.12, 0.94, 11.034], [3.407, 1.875, 11.225], [2.453, 4.184, 11.299], [4.473, 3.318, 11.912], [0.651, 4.2, 11.993], [6.292, 7.036, 12.839], [4.763, 8.949, 13.034], [2.336, 8.039, 13.065], [3.904, 6.219, 13.186], [0.693, 9.899, 13.076], [1.215, 2.425, 13.174], [3.01, 0.441, 13.175], [5.336, 1.486, 13.12], [5.659, 4.256, 13.388], [1.608, 5.254, 13.387], [3.366, 3.351, 13.557], [3.685, 4.792, 15.52], [5.999, 5.718, 15.41], [4.362, 7.572, 15.28], [1.994, 6.708, 15.4], [0.316, 8.49, 15.243], [5.065, 10.336, 15.27], [2.677, 9.418, 15.247], [0.93, 0.909, 15.315], [5.52, 2.801, 15.43], [3.229, 1.814, 15.456], [1.379, 3.796, 15.47], [4.027, 6.117, 17.577], [-0.028, 7.082, 17.538], [4.648, 8.955, 17.465], [2.275, 8.036, 17.507], [0.614, 9.89, 17.504], [5.302, 1.367, 17.531], [2.953, 0.457, 17.483], [1.213, 2.334, 17.568], [5.825, 4.224, 17.608], [3.518, 3.281, 17.637], [1.703, 5.21, 17.639], [4.3, 7.533, 19.682], [0.214, 8.494, 19.758], [4.917, 10.363, 19.684], [2.532, 9.446, 19.713], [0.894, 0.919, 19.729], [5.632, 2.791, 19.741], [3.255, 1.852, 19.734], [1.526, 3.741, 19.776], [6.122, 5.642, 19.78], [3.824, 4.661, 19.771], [1.971, 6.628, 19.792]]}}], "notes_on_the_results": {"notes": ["in cells 1 and 3 one or more of the contact's atoms have at least four N neighbours, as in their nitride, which the mixed layer's thickness can miss; the barrier is that of this reacted interface", "in cell 1 the two interfaces together hold much more N than the semiconductor's formula gives, as the search could add and remove atoms; a real contact with less N to draw on could have another barrier", "in all of its cells the two crystals have mixed, so the interface isn't abrupt: the barrier there is that of the mixed layer found, and not of the contact's own crystal and face, and the interface energy includes the heat of that reaction, as far as this thin cell and short search let it go", "the search could add or remove atoms at the chemical potentials given, as if from a reservoir, and the interface energy includes what that gained; had the two crystals been their only source, with pure elements left over, the same cells would give 0.32 J/m², or less if those elements reacted in turn"]}, "run_times": ["structure search with the learned potential PET-MAD, 5 runs (142 to 211 atoms): 650 to 1,145 s each on 16 vCPUs (AMD EPYC, Intel Xeon).", "r²SCAN relaxation in our DFT code, 3 runs (142 to 206 atoms): 526 to 987 s each on 16 vCPUs (AMD EPYC, Intel Xeon).", "r²SCAN single point in our DFT code (142 atoms): 1,246 s on 16 vCPUs (AMD EPYC).", "r²SCAN single point in our DFT code (189 atoms): 204 s on 16 vCPUs (AMD EPYC).", "r²SCAN single point in our DFT code (206 atoms): 321 s on 60 vCPUs (AMD EPYC)."]}